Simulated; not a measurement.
{"formula": "Al2O3", "crystal": "Al2O3", "space_group": "R-3c", "property": "how much a point defect lowers the lattice thermal conductivity", "of": {"defect": "Co on Al's site", "site": "12c (0, 0, 0.1482)", "charge": 0, "unpaired_electrons": 0, "guest's_distance_from_that_site_in_r²SCAN_Å": 0.08, "masses_amu": {"Co": 58.9, "Al": 27.0}, "1e20_per_cm3_as_percent_of_the_atoms": 0.085}, "series": ["Defects on Al's site in Al2O3, at a charge of 0, as scatterers of heat", "Co on Al's site in Al2O3, at each charge, as a scatterer of heat", "Co on Al's site in different crystals, at a charge of 0, as a scatterer of heat"], "method": {"programs": "VASP 6.6.1 for the forces, phono3py 4.13 for three-phonon scattering and the Boltzmann equation, FourPhonon 1.3 for four-phonon scattering, and our own scripts for the sum over the three lowest branches, isotope scattering (by Tamura's formula), relaxations, force constants and T-matrix", "steps": ["The defect's spin and starting structure were taken from a separate search of ours in VASP, among several structures. By that search's energies in r²SCAN, set against HSE06's band edges, this is its stable charge for Fermi levels from 1.61 to 3.98 eV above the valence-band top, in a gap of 8.11 eV.", "It was relaxed in r²SCAN in supercells of 80 and 160 sites, and from r²SCAN's structure in HSE06 and in PBEsol in 80, each at that method's own lattice constants. Its distances and stretching constants are given for the large supercell in r²SCAN, and for the small one in the other two.", "In each of those, force constants were calculated for the guest and its first neighbours, and for any far-moved or spin-bearing atoms and their neighbours, by moves of ±0.02 Å, with symmetry used for equivalent atoms. In r²SCAN's small supercell that was done for the nearest 11 atoms, out to about the second neighbours, and every method takes the outer ones' part from there. HSE06 and PBEsol take the change from the small supercell to the large one from r²SCAN. Further out, to about 8 Å, the change in the force constants comes from the defect's strain and the pure crystal's third-order constants.", "Each phonon's rate of scattering is the T-matrix's, which holds to all orders for one defect in an endless crystal (after Mingo and others, 2010). It's averaged over the defect's orientations, multiplied by the concentration, and added to the phonon's other rates. A rate that is given for a frequency is a weighted mean over the phonons within about 12% of it, each scaled to it as the fourth power (or within about 20% and as the square, for the pure crystal's). So near a sharp resonance it can be far from the rate at that very frequency. Mass and bonds interfere, so their separate parts don't add up to the whole. A resonance here is a frequency at which one scattering channel's phase shift rises through an odd multiple of π/2, where that channel scatters as strongly as it can. It may be sharp or very broad, and is counted only if the shift goes on by at least 0.1π before it falls back. The shifts are found with the crystal's spectrum smoothed over about 0.2% of its highest frequency, so a resonance that needs a sharper feature of that spectrum, such as a flat band's edge, isn't counted. In 200 tests on coarser grids of frequencies and wavevectors, 96% gave the same result within 3%. In the others the lowest resonance moved by up to 60%, or was found on only one grid.", "The pure crystal was relaxed in each method, at 0 K and with no thermal expansion. HSE06's was relaxed in r²SCAN with the hybrid's change in the forces and stress added, as found in a supercell of 80 atoms.", "Its harmonic force constants come from moving each atom by ±0.02 Å, in r²SCAN in a supercell of 160 atoms. HSE06's and PBEsol's are those, plus the method's own difference from r²SCAN in 80 atoms. Each supercell has one k-point, away from Γ, and a cutoff of 420 eV. The dipoles' long-range part has VASP's Born charges in PBEsol, and the electronic permittivity in r²SCAN from our DFT code. It's multiplied by 1.01 in HSE06 and 0.92 in PBEsol, as fitted to their distant force constants.", "Its third- and fourth-order constants were fitted to the forces in small, randomly shaken supercells, in r²SCAN and in PBEsol. HSE06 has no fit of its own. It takes r²SCAN's, with the third order multiplied by 0.99, the ratio of the two methods' cubic forces in one shaken supercell.", "The conductivity is the lattice's alone, with three-phonon, four-phonon and natural isotope scattering, and is a mean over directions unless one is named. Relaxation times were summed over a mesh of 2,535 wavevectors, except in the three lowest branches, which our own script summed over 6,000 distinct ones that crowd towards Γ. There the three- and four-phonon rates are interpolated, with the three-phonon ones near Γ calculated on meshes two and four times as fine. For longer waves than were calculated, both are taken to fall as the square of the frequency. What the full solution of the Boltzmann equation adds to the relaxation times' result was taken from a mesh of 441 wavevectors, and the tunnelling between branches was added."], "known_error": "This method missed our pass mark against measurements at 300 K. For 11 impurities that give few free carriers, r²SCAN's added thermal resistivity is typically off by a factor of 1.6, either way, where the mark was 1.5. The worst three are off by 2.5 to 3, and the conductivity itself typically by 22%. Of 21 pairs of their samples that differ clearly, 15 are in the right order. A twelfth impurity gave no result. No oxide is in that check. The change in the force constants is cut off beyond the nearest atoms, in every method alike. Against r²SCAN's own forces for a frozen sound wave, on ten dopants, that put the bonds' part of the scattering off by about 10% in the middle of the acoustic band, and by a typical factor of 1.5 (2.7 at worst) at the lowest frequencies tested, either way. Against published calculations of 12 defects, r²SCAN's added resistivity is within 40% for nine. For three shallow dopants it's about two to four times smaller than theirs, which we haven't explained."}, "results": {"r²SCAN": {"mean_conductivity_at_300_K_W_per_m_K": {"pure": 38.8, "1e17 per cm³": 38.8, "1e18 per cm³": 38.8, "1e19 per cm³": 38.5, "1e20 per cm³": 36.2, "1e21 per cm³": 25.8}, "defects_per_cm3_that_lower_it_by": {"a tenth": 1.6e+20, "half": "over 1e21"}, "with_1e20_defects_per_cm3": {"fall_at_300_K_percent": 6.9, "added_thermal_resistivity_at_300_K_m_K_per_kW": 1.9, "conductivity_at_300_K_with_part_of_the_scattering_W_per_m_K": {"the change of mass alone": 35.4, "the change of the bonds alone": 37.7}, "other_conductivities_W_per_m_K": {"across c, at 300 K": {"pure": 38.9, "with_defects": 36.3}, "along c, at 300 K": {"pure": 38.7, "with_defects": 35.9}, "at 200 K": {"pure": 76.0, "with_defects": 66.9}, "at 400 K": {"pure": 26.5, "with_defects": 25.3}, "at 600 K": {"pure": 16.7, "with_defects": 16.3}, "with boundaries that limit free paths to 20 nm, at 300 K": {"pure": 13.3, "with_defects": 12.6}, "with boundaries that limit free paths to 100 nm, at 300 K": {"pure": 22.5, "with_defects": 20.8}, "with boundaries that limit free paths to 1000 nm, at 300 K": {"pure": 32.2, "with_defects": 29.7}}, "below_which_half_of_the_heat_is_carried_by_relaxation_times_at_300_K": {"frequency_THz": {"pure": 5.1}, "free_path_nm": {"pure": 53}}, "mean_scattering_rates_of_phonons_at_300_K_per_ns": {"2 THz": {"by_the_defects": 0.16, "by_their_mass_alone": 0.11, "by_their_bonds_alone": 0.051, "in_the_pure_crystal": 33}, "3 THz": {"by_the_defects": 0.88, "by_their_mass_alone": 0.69, "by_their_bonds_alone": 0.28, "in_the_pure_crystal": 75}, "4 THz": {"by_the_defects": 3.1, "by_their_mass_alone": 3.1, "by_their_bonds_alone": 0.89, "in_the_pure_crystal": 130}, "6 THz": {"by_the_defects": 21, "by_their_mass_alone": 54, "by_their_bonds_alone": 4.8, "in_the_pure_crystal": 260}, "8 THz": {"by_the_defects": 36, "by_their_mass_alone": 78, "by_their_bonds_alone": 15, "in_the_pure_crystal": 360}, "12 THz": {"by_the_defects": 50, "by_their_mass_alone": 35, "by_their_bonds_alone": 34, "in_the_pure_crystal": 350}}}, "lowest_resonance": "none up to 15 THz, below which over 90% of the pure crystal's heat is carried", "the_guest's_neighbours": [{"to": "3 O", "distance_Å": 1.92, "stretching_constant_eV_per_Å2": 8.0}, {"to": "3 O", "distance_Å": 1.93, "stretching_constant_eV_per_Å2": 6.8}], "Al's_neighbours_in_the_pure_crystal": [{"to": "3 O", "distance_Å": 1.85, "stretching_constant_eV_per_Å2": 6.7}, {"to": "3 O", "distance_Å": 1.97, "stretching_constant_eV_per_Å2": 1.5}], "principal_stiffnesses_against_moving_that_atom_alone_eV_per_Å2": {"Co": [31.2, 32.9, 32.9], "Al in the pure crystal": [20.3, 23.0, 23.0]}}, "HSE06": {"mean_conductivity_at_300_K_W_per_m_K": {"pure": 36.7, "1e17 per cm³": 36.7, "1e18 per cm³": 36.6, "1e19 per cm³": 36.4, "1e20 per cm³": 34.5, "1e21 per cm³": 25.3}, "defects_per_cm3_that_lower_it_by": {"a tenth": 1.8e+20, "half": "over 1e21"}, "with_1e20_defects_per_cm3": {"fall_at_300_K_percent": 6.0, "added_thermal_resistivity_at_300_K_m_K_per_kW": 1.7, "conductivity_at_300_K_with_part_of_the_scattering_W_per_m_K": {"the change of mass alone": 33.6, "the change of the bonds alone": 35.7}, "other_conductivities_W_per_m_K": {"across c, at 300 K": {"pure": 36.7, "with_defects": 34.5}, "along c, at 300 K": {"pure": 36.6, "with_defects": 34.4}, "at 200 K": {"pure": 71.3, "with_defects": 63.8}, "at 400 K": {"pure": 25.2, "with_defects": 24.1}, "at 600 K": {"pure": 15.9, "with_defects": 15.5}, "with boundaries that limit free paths to 20 nm, at 300 K": {"pure": 12.9, "with_defects": 12.3}, "with boundaries that limit free paths to 100 nm, at 300 K": {"pure": 21.5, "with_defects": 20.1}, "with boundaries that limit free paths to 1000 nm, at 300 K": {"pure": 30.5, "with_defects": 28.4}}, "below_which_half_of_the_heat_is_carried_by_relaxation_times_at_300_K": {"frequency_THz": {"pure": 5.1}, "free_path_nm": {"pure": 51}}, "mean_scattering_rates_of_phonons_at_300_K_per_ns": {"2 THz": {"by_the_defects": 0.16, "by_their_mass_alone": 0.12, "by_their_bonds_alone": 0.053, "in_the_pure_crystal": 35}, "3 THz": {"by_the_defects": 0.89, "by_their_mass_alone": 0.73, "by_their_bonds_alone": 0.28, "in_the_pure_crystal": 80}, "4 THz": {"by_the_defects": 3.1, "by_their_mass_alone": 3.3, "by_their_bonds_alone": 0.89, "in_the_pure_crystal": 140}, "6 THz": {"by_the_defects": 19, "by_their_mass_alone": 58, "by_their_bonds_alone": 4.7, "in_the_pure_crystal": 280}, "8 THz": {"by_the_defects": 31, "by_their_mass_alone": 76, "by_their_bonds_alone": 15, "in_the_pure_crystal": 380}, "12 THz": {"by_the_defects": 47, "by_their_mass_alone": 34, "by_their_bonds_alone": 35, "in_the_pure_crystal": 380}}}, "lowest_resonance": "none up to 15 THz, below which over 90% of the pure crystal's heat is carried", "the_guest's_neighbours": [{"to": "3 O", "distance_Å": 1.91, "stretching_constant_eV_per_Å2": 7.7}, {"to": "3 O", "distance_Å": 1.92, "stretching_constant_eV_per_Å2": 7.0}], "Al's_neighbours_in_the_pure_crystal": [{"to": "3 O", "distance_Å": 1.85, "stretching_constant_eV_per_Å2": 6.4}, {"to": "3 O", "distance_Å": 1.97, "stretching_constant_eV_per_Å2": 1.4}], "principal_stiffnesses_against_moving_that_atom_alone_eV_per_Å2": {"Co": [32.6, 34.0, 34.0], "Al in the pure crystal": [19.9, 22.7, 22.7]}}, "PBEsol": {"mean_conductivity_at_300_K_W_per_m_K": {"pure": 35.9, "1e17 per cm³": 35.9, "1e18 per cm³": 35.9, "1e19 per cm³": 35.6, "1e20 per cm³": 33.4, "1e21 per cm³": 23.8}, "defects_per_cm3_that_lower_it_by": {"a tenth": 1.6e+20, "half": "over 1e21"}, "with_1e20_defects_per_cm3": {"fall_at_300_K_percent": 6.9, "added_thermal_resistivity_at_300_K_m_K_per_kW": 2.1, "conductivity_at_300_K_with_part_of_the_scattering_W_per_m_K": {"the change of mass alone": 32.9, "the change of the bonds alone": 34.7}, "other_conductivities_W_per_m_K": {"across c, at 300 K": {"pure": 36.1, "with_defects": 33.7}, "along c, at 300 K": {"pure": 35.5, "with_defects": 32.9}, "at 200 K": {"pure": 69.5, "with_defects": 61.3}, "at 400 K": {"pure": 24.7, "with_defects": 23.5}, "at 600 K": {"pure": 15.6, "with_defects": 15.2}, "with boundaries that limit free paths to 20 nm, at 300 K": {"pure": 12.7, "with_defects": 12.0}, "with boundaries that limit free paths to 100 nm, at 300 K": {"pure": 21.2, "with_defects": 19.6}, "with boundaries that limit free paths to 1000 nm, at 300 K": {"pure": 29.9, "with_defects": 27.6}}, "below_which_half_of_the_heat_is_carried_by_relaxation_times_at_300_K": {"frequency_THz": {"pure": 5.0}, "free_path_nm": {"pure": 49}}, "mean_scattering_rates_of_phonons_at_300_K_per_ns": {"2 THz": {"by_the_defects": 0.19, "by_their_mass_alone": 0.13, "by_their_bonds_alone": 0.065, "in_the_pure_crystal": 36}, "3 THz": {"by_the_defects": 1.1, "by_their_mass_alone": 0.81, "by_their_bonds_alone": 0.35, "in_the_pure_crystal": 81}, "4 THz": {"by_the_defects": 3.8, "by_their_mass_alone": 3.7, "by_their_bonds_alone": 1.2, "in_the_pure_crystal": 140}, "6 THz": {"by_the_defects": 26, "by_their_mass_alone": 65, "by_their_bonds_alone": 6.8, "in_the_pure_crystal": 280}, "8 THz": {"by_the_defects": 33, "by_their_mass_alone": 71, "by_their_bonds_alone": 18, "in_the_pure_crystal": 360}, "12 THz": {"by_the_defects": 57, "by_their_mass_alone": 32, "by_their_bonds_alone": 44, "in_the_pure_crystal": 380}}}, "lowest_resonance": "none up to 15 THz, below which over 90% of the pure crystal's heat is carried", "the_guest's_neighbours": [{"to": "3 O", "distance_Å": 1.92, "stretching_constant_eV_per_Å2": 7.7}, {"to": "3 O", "distance_Å": 1.92, "stretching_constant_eV_per_Å2": 7.0}], "Al's_neighbours_in_the_pure_crystal": [{"to": "3 O", "distance_Å": 1.86, "stretching_constant_eV_per_Å2": 6.4}, {"to": "3 O", "distance_Å": 1.97, "stretching_constant_eV_per_Å2": 1.6}], "principal_stiffnesses_against_moving_that_atom_alone_eV_per_Å2": {"Co": [30.4, 32.0, 32.0], "Al in the pure crystal": [19.0, 21.7, 21.7]}}}, "agreement": "At 300 K, 1e20 of these defects per cm³ lower the mean conductivity by 6.9% in r²SCAN, 6% in HSE06 and 6.9% in PBEsol. So the methods agree closely on the added resistivity, whose largest value is 1.19 times the smallest. Beside that of the Al that it replaces, the guest's mean stiffness is 47% higher in r²SCAN, 54% higher in HSE06 and 51% higher in PBEsol. In every method the change of mass alone scatters more than that of the bonds. None of them has a resonance in the range that was searched.", "structure": {"host": {"cell_in_Å": {"r²SCAN": {"a": 4.754, "c": 12.98}, "HSE06": {"a": 4.751, "c": 12.973}, "PBEsol": {"a": 4.773, "c": 13.008}}, "sites_in_r²SCAN": [["Al", "12c", 0.0, 0.0, 0.1482], ["O", "18e", 0.3063, 0.0, 0.25]], "starting_structure": "a measured one from the Crystallography Open Database"}, "the_guest's_place_in_r²SCAN_as_fractions_of_the_cell": [0.0, 0.0, 0.155], "nearby_atoms_in_r²SCAN_in_Å_from_the_guest_with_x_along_a_and_y_in_the_plane_of_a_and_b": [["Co", 0.0, 0.0, 0.0], ["O", 0.94, 1.4, -0.92], ["O", -1.68, 0.11, -0.92], ["O", 0.74, -1.51, -0.92], ["O", 1.47, 0.01, 1.26], ["O", -0.74, 1.27, 1.26], ["O", -0.73, -1.27, 1.26], ["Al", 0.0, 0.0, 2.58], ["Al", -2.37, 1.36, 0.38], ["Al", 0.01, -2.74, 0.38], ["Al", 2.37, 1.37, 0.38]]}, "notes": {"on all the methods": ["These values are for this defect alone, spread at random, with no clusters or precipitates. The higher concentrations may be far more than the crystal can dissolve.", "Spin–orbit coupling is left out.", "In r²SCAN, the added resistivity at 1e20 per cm³ changes by 0.29% without the finest mesh of wavevectors, by relaxation times, and by 4.5% if the second neighbours' own force constants come from the strain alone.", "One of the pure crystal's shear moduli can be found from its long waves in two ways, which elasticity requires to agree. As speeds of sound, they differ by 7% in r²SCAN, probably from errors in the supercell's most distant force constants. ", "The pure crystal's own force constants and scattering rates were calculated once beforehand, in 304 core-hours, which the runs below leave out."]}, "run_times": ["r²SCAN relaxation in VASP, 2 runs (80 to 160 atoms): 298 to 687 s each on 16 vCPUs (AMD EPYC, Intel Xeon).", "r²SCAN force constants in VASP, 3 runs (80 to 160 atoms): 1,126 to 2,339 s each on 16 vCPUs (AMD EPYC).", "the change in the force constants, and the supercell's stability, 4 runs: 1 to 2 s each on 4 vCPUs (AMD EPYC, Intel Xeon).", "the T-matrix, and the Boltzmann equation in phono3py, 3 runs: 204 to 246 s each on 16 vCPUs (AMD EPYC).", "the scattering's phase shifts, for any resonances, 3 runs: 74 to 98 s each on 16 vCPUs (AMD EPYC, Intel Xeon).", "HSE06 relaxation in VASP (80 atoms): 674 s on 16 vCPUs (AMD EPYC).", "HSE06 force constants in VASP (80 atoms): 3,176 s on 16 vCPUs (AMD EPYC).", "PBEsol relaxation in VASP (80 atoms): 77 s on 16 vCPUs (Intel Xeon).", "PBEsol force constants in VASP (80 atoms): 463 s on 16 vCPUs (Intel Xeon)."]}